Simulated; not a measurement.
{"formula": "Ag2Ni3(HPO4)(PO4)2", "space_group": "Ima2", "property": "refractive index and optical absorption", "method": {"name": "r²SCAN+U by independent particles, moved to HSE06's gap, without excitons, local fields, phonons or spin–orbit coupling", "program": "dft", "known_error": "We have no test on magnets, and in our tests on 54 other crystals with direct gaps over 1.2 eV, it missed the refractive index measured below the gap by 3% on average."}, "notes": ["In a magnet one shift for all transitions is crude, and those within an ion's own shell, which colour many such crystals, are missing.", "The onsets share the error of HSE06's gap. In our tests on 44 magnetic insulators of 3d metals, HSE06 missed the measured gap, mostly an edge of absorption, by 0.7 eV on average, and was usually too wide.", "The remaining notes are on the crystal's structure and ground state.", "In our tests on oxides of divalent Mn or Ni, the gap in r²SCAN with a U was mostly too narrow, by up to 1.8 eV.", "r²SCAN+U can choose the wrong magnetic order, or give one to a crystal that really has none."], "caution": "The crystal's structure or ground state is in some doubt; see the notes after the results.", "structure": {"cell": {"a": 13.283, "b": 6.511, "c": 10.575}, "sites": [["Ag", "4a", 0, 0, 0], ["Ag", "4b", 0.25, 0.0903, 0.0019], ["Ni", "4a", 0, 0, 0.4997], ["Ni", "8c", 0.1282, 0.7471, 0.7566], ["H", "4b", 0.25, 0.5406, 0.1878], ["P", "4b", 0.25, 0.5626, 0.9902], ["P", "8c", 0.0741, 0.2472, 0.2482], ["O", "4b", 0.25, 0.6694, 0.1352], ["O", "4b", 0.25, 0.7404, 0.8942], ["O", "8c", 0.0025, 0.7129, 0.8608], ["O", "8c", 0.005, 0.713, 0.1395], ["O", "8c", 0.1361, 0.0584, 0.2136], ["O", "8c", 0.1383, 0.0654, 0.78], ["O", "8c", 0.1548, 0.0617, 0.4907]], "relaxed_in": "r²SCAN+U (U = 2.4 eV on Ni)", "starting_structure": "a calculated one from the Open Quantum Materials Database"}, "values": {"refractive_index_at_long_wavelengths": 1.8, "electronic_permittivity": 3.22, "refractive_index_at_589_nm": 1.82, "refractive_index_at_589_nm_by_polarisation": {"along a": 1.84, "along b": 1.82, "along c": 1.8}, "birefringence_at_long_wavelengths": 0.037, "birefringence_at_589_nm": 0.04, "abbe_number": 48, "onset_of_direct_absorption_at_1_per_μm_eV": 5.05, "onset_above_band_gap_eV": 1.37, "onset_of_direct_absorption_at_10_per_μm_eV": 5.77, "direct_absorption_at_589_nm_per_μm": 0, "efficiency_of_an_ideal_solar_cell_0.5_μm_thick_by_direct_absorption_percent": 0.0}, "ground_state": {"method": "r²SCAN+U", "program": "dft", "energy_above_hull_meV_per_atom": 42, "magnetic_order": "antiferromagnetic", "kind_of_order_is_decided_in_this_method": false}, "notes_on_the_results": {"notes": ["Every transition is moved up by 1.32 eV, which makes the least direct gap 3.70 eV, as in HSE06. The band gap in HSE06 is 3.68 eV, and without phonons nothing is absorbed between the two.", "The transition across r²SCAN+U's least direct gap, at Γ, is forbidden or nearly so: its Kane energy 2|p|²/m is under 0.01 eV. The first transition at that point whose mean Kane energy is 1 eV or more lies 2.52 eV higher.", "Direct absorption that is under 1 per μm, but can still matter in a thick piece, begins at the least direct gap of 3.70 eV.", "Some polarisation reaches 1 per μm at 4.54 eV, and at 5.11 eV all of them do, a spread of 0.57 eV. By axis, it is first reached at 4.54 eV along a, 5.04 eV along b and 4.57 eV along c. In between, the strongest absorption falls back to 0.60 per μm, at 4.70 eV.", "Up to 11 eV, the mean ε₂, smoothed by 0.1 eV, has a peak of 1.9 at 7.6 eV.", "The remaining notes are on the crystal's structure and ground state.", "The magnetic order is undecided, since the lowest states are too close to rank with confidence."]}, "run_times": {"this_property": ["HSE06 single point (42 atoms, 24 k-points, spin-polarised): 3.1 min on 16 vCPUs (AMD EPYC).", "r²SCAN+U single point with independent-particle optics (42 atoms, 96 k-points, 48-point k-mesh for the optics, 317 bands, k·p interpolation between the k-points, spin-polarised): 3.5 min on 16 vCPUs (AMD EPYC).", "r²SCAN+U single point with independent-particle optics (42 atoms, 96 k-points, 1 k-point for the optics, 86 empty bands, spin-polarised): 4.0 min on 16 vCPUs (AMD EPYC).", "Together these used 2.8 vCPU-hours."]}}